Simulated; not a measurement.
{"formula": "C13H6CrO5", "space_group": "P-1", "property": "refractive index and optical absorption", "method": {"name": "r²SCAN+rVV10 by independent particles, moved to HSE06's gap, without excitons, local fields, phonons or spin–orbit coupling", "program": "dft", "known_error": "In our tests on three crystals of molecules or rare-gas atoms the refractive index was 6 to 9% too high, partly because their relaxed cells are denser than the measured ones."}, "notes": ["The onsets rest on HSE06's gap, which is too narrow in such crystals, and leave out excitons, which lower a real edge and so take back much of that error, or reverse it. In our two tests, that gap lay 0.3 and 0.4 eV above the measured edge of absorption.", "Coordinates of k are in the reciprocal axes of the conventional cell."], "caution": "The crystal's structure or ground state is in some doubt; see the notes after the results.", "structure": {"cell": {"a": 6.978, "b": 7.518, "c": 10.754, "alpha": 86.71, "beta": 71.78, "gamma": 86.73}, "sites": [["Cr", "2i", 0.0687, 0.3875, 0.2324], ["H", "2i", 0.0574, 0.8838, 0.9208], ["H", "2i", 0.0694, 0.7005, 0.4794], ["H", "2i", 0.337, 0.6862, 0.7928], ["H", "2i", 0.3476, 0.5961, 0.5708], ["H", "2i", 0.4594, 0.0634, 0.6309], ["H", "2i", 0.4537, 0.16, 0.8486], ["C", "2i", 0.0474, 0.3892, 0.7836], ["C", "2i", 0.0631, 0.8466, 0.824], ["C", "2i", 0.073, 0.7429, 0.573], ["C", "2i", 0.0913, 0.1487, 0.352], ["C", "2i", 0.0954, 0.0947, 0.227], ["C", "2i", 0.222, 0.7374, 0.7508], ["C", "2i", 0.227, 0.6851, 0.6249], ["C", "2i", 0.233, 0.419, 0.0632], ["C", "2i", 0.2631, 0.1002, 0.403], ["C", "2i", 0.2611, 0.483, 0.2878], ["C", "2i", 0.2671, 0.9812, 0.1492], ["C", "2i", 0.423, 0.9795, 0.3262], ["C", "2i", 0.4258, 0.9269, 0.2083], ["O", "2i", 0.1223, 0.2516, 0.7954], ["O", "2i", 0.2688, 0.1603, 0.5053], ["O", "2i", 0.2729, 0.9298, 0.0419], ["O", "2i", 0.3356, 0.4397, 0.9566], ["O", "2i", 0.383, 0.5372, 0.3264]], "relaxed_in": "r²SCAN+rVV10", "starting_structure": "a measured one from the Crystallography Open Database"}, "values": {"refractive_index_at_long_wavelengths": 2.02, "electronic_permittivity": 4.07, "refractive_index_at_589_nm": 2.52, "refractive_index_at_589_nm_by_polarisation": {"at 31° from a": 2.0, "at 13° from c": 2.28, "at 19° from b": 3.28}, "birefringence_at_long_wavelengths": 0.197, "birefringence_at_589_nm": 1.29, "abbe_number": null, "onset_of_direct_absorption_at_1_per_μm_eV": 2.03, "onset_above_band_gap_eV": 0.06, "onset_of_direct_absorption_at_10_per_μm_eV": 2.18, "direct_absorption_at_589_nm_per_μm": 6.5, "efficiency_of_an_ideal_solar_cell_0.5_μm_thick_by_direct_absorption_percent": 14.1}, "ground_state": {"method": "r²SCAN+rVV10", "program": "dft", "energy_above_hull_meV_per_atom": 391, "magnetic_order": "none"}, "notes_on_the_results": {"notes": ["Every transition is moved up by 0.77 eV, which makes the least direct gap 2.01 eV, as in HSE06. The band gap in HSE06 is 1.97 eV, and without phonons nothing is absorbed between the two.", "The transition across r²SCAN+rVV10's least direct gap, at the zone-boundary point k = (0.5, 0, 0.5), is weak: its Kane energy 2|p|²/m is 0.02 eV, as a mean over polarisations. That is summed over the 2 transitions within about 0.03 eV of the lowest. The first transition at that point whose mean Kane energy is 1 eV or more lies 1.96 eV higher.", "The polarisations' onsets lie close together: their spread, from where one reaches 1 per μm to where all do, is 0.06 eV.", "Up to 9 eV, the mean ε₂, smoothed by 0.1 eV, has 6 peaks, of which the lowest in energy and the most prominent are 2.7 at 2.3 eV, 5.2 at 4.0 eV, 4.0 at 5.0 eV and 6.2 at 6.0 eV.", "Light of 589 nm lies above the direct gap, so the index there is the real part of a complex one, which we haven't tested and which can change fast with the wavelength. The mean index doesn't rise from 656 nm to 486, where it is 2.26 and 1.43, so it has no Abbe number.", "The mean indices, the absorption, its onsets and the efficiency are from n and k averaged over the three principal polarisations, whose permittivities are the eigenvalues of the complex tensor. The electronic permittivity is the mean of those eigenvalues in the static limit, and so needn't be the mean index squared. At 589 nm the three polarisations have indices of 2.01, 2.29 and 3.27, and coefficients 4πk/λ of 3.3, 3.5 and 13 per μm. Where the polarisations differ much, a real film or powder can be far from their mean, depending on its grains' size and orientation.", "Sunlight (AM1.5G) offers 15.3 mA/cm² above the band gap of 1.97 eV, of which a film 500 nm thick on a mirror, with no reflection at its front, absorbs 9.3. With only the radiative loss of a perfect absorber with that gap, a film's efficiency would be 14.1%.", "At photon energies where a polarisation has a negative ε₁ and an ε₂ under 0.05, it reflects light and hardly absorbs it, so its k counts as zero in the absorption, the onsets and the efficiency.", "The remaining notes are on the crystal's structure and ground state.", "Its volume ends 7% smaller than in the measured structure from which it began. The calculation leaves out thermal and zero-point expansion.", "In our tests on crystals of molecules, so narrow a gap in r²SCAN+rVV10 was typically 25 to 40% narrower than HSE06's."]}, "run_times": {"this_property": ["HSE06 single point with band energies (50 atoms, 24 k-points, bands at 4 k-points): 84 s on 32 vCPUs (Intel Xeon).", "r²SCAN+rVV10 single point with independent-particle optics (50 atoms, 45 k-points, 238 bands, k·p interpolation between the k-points): 42 s on 16 vCPUs (AMD EPYC).", "r²SCAN+rVV10 single point with independent-particle optics (50 atoms, 45 k-points, 1 k-point for the optics, 71 empty bands): 40 s on 16 vCPUs (AMD EPYC).", "Together these used 67 vCPU-minutes."]}}